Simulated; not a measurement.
{"formula": "Zn3SnF8", "space_group": "Cm", "property": "Bader charges", "method": {"name": "r²SCAN, with Bader's analysis of the density", "program": "our DFT code", "known_error": "In our tests on over 100 crystals, our DFT code's and VASP's mean charges of an element differed by 0.01 e in the median, and by about 0.3 e at most, in perchlorates, where our DFT code's match a calculation with all the electrons."}, "notes": ["Sites are numbered by element in the order of the structure's list, and are given only where an element's atoms differ by 0.05 e or more.", "A Bader charge is not an oxidation state: in a salt it's usually smaller, and in an alloy it also counts how the atoms share the space.", "Our own script averages the atoms' charges, and gives any maximum of the density on a bond between two like atoms of a non-metal or metalloid to those atoms.", "The values leave out spin–orbit coupling.", "The remaining notes are on the crystal's structure and ground state.", "The gap of a halide in r²SCAN is typically 25 to 35% too narrow, by our tests."], "values": {"mean_charges_e": {"Zn": 1.51, "Sn": 1.63, "F": -0.77}, "charges_of_unlike_sites_e": {"Zn1": 1.51, "Zn2": 1.49, "Zn3": 1.54}, "mean_basin_volumes_Å3": {"Zn": 9.9, "Sn": 25.0, "F": 15.7}}, "structure": {"cell": {"a": 12.003, "b": 4.067, "c": 8.675, "beta": 118.45}, "sites": [["Zn", "2a", 0, 0, 0], ["Zn", "2a", 0.097, 0, 0.4686], ["Zn", "2a", 0.2735, 0, 0.9346], ["Sn", "2a", 0.3618, 0, 0.442], ["F", "2a", 0.0882, 0, 0.8658], ["F", "2a", 0.1112, 0, 0.2589], ["F", "2a", 0.2381, 0, 0.6892], ["F", "2a", 0.31, 0, 0.1824], ["F", "2a", 0.4692, 0, 0.9982], ["F", "2a", 0.5572, 0, 0.4784], ["F", "2a", 0.8195, 0, 0.9515], ["F", "2a", 0.9141, 0, 0.4002]], "relaxed_in": "r²SCAN", "starting_structure": "a calculated one from the Alexandria database"}, "ground_state": {"method": "r²SCAN", "program": "our DFT code", "energy_above_hull_meV_per_atom": 102, "magnetic_order": "none"}, "notes_on_the_results": {"notes": ["The basins leave out 3% of the cell, where the density is under 0.001 electrons per bohr³."]}, "run_times": {"this_property": ["Our DFT code, r²SCAN single point with Bader charges (12 atoms, 216 k-points): 28 s on 4 vCPUs (AMD EPYC)."]}}